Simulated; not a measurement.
{"formula": "InAlSb2", "space_group": "P-4m2", "property": "point defect", "of": {"defect": "Al on In's site"}, "method": {"name": "r²SCAN+rVV10 supercell at one k-point, searched from several starting structures in PBEsol, corrected for its size, and set against HSE06's band edges", "program": "VASP 6.6.1, with our DFT code for the band edges and the permittivity, and pydefect 0.10.1 for the correction", "known_error": "This sort of defect wasn't checked systematically, but donors' levels deeper than 0.1 eV were 0.4 eV from measured ones on average, and anion vacancies' 0.6 eV; formation energies were 0.5 eV off for Schottky and Frenkel pairs, nearly all in halides, and a like calculation of neutral oxygen vacancies was 0.8 eV off."}, "notes": ["Charges from +2 to −2 were calculated, in a supercell of 48 atoms whose images lie 11.8 Å apart. There, at one mean-value k-point, away from Γ, VASP relaxed 15 defect structures with PBEsol, and then, with r²SCAN+rVV10, the best at each charge that the defect held. A relaxation stops, often at its first step in the second functional, once it is predicted to gain under 4 meV more in the first or 8 meV in the second, and that gain is counted. One that runs out of steps may have up to 50 meV left. The size correction (after Kumagai and Oba) uses a static permittivity of 13.5 to 13.8 by axis.", "An electron that might trap itself beside it wasn't sought. Only the nearest neighbours are listed, so longer bonds may be left out.", "The remaining notes are on the crystal's structure and ground state.", "Without spin–orbit coupling, a narrow gap in r²SCAN+rVV10 of a compound of Sb, Te, Hg or Tl can be too wide as well as too narrow.", "With spin–orbit coupling a gap in r²SCAN+rVV10 is usually too narrow, so it needn't be nearer the real one than the gap without."], "structure": {"cell": {"a": 4.476, "c": 6.34}, "sites": [["In", "1a", 0, 0, 0], ["Al", "1c", 0.5, 0.5, 0.5], ["Sb", "2g", 0, 0.5, 0.2669]], "relaxed_in": "r²SCAN+rVV10", "starting_structure": "a calculated one from the Materials Project"}, "values": {"host_band_gap_eV": 1.26, "stable_charges": [0], "transition_levels": [], "formation_energy_with_fermi_level_at_valence_band_top_eV": {"0": 0.01}, "formation_energy_with_fermi_level_in_mid_gap_eV": 0.01, "growth_for_these_energies": {"favours_the_defect": "most", "chemical_potentials_from_elements_at_0_K_eV": {"Al": -0.47, "In": -0.4}, "in_equilibrium_with": ["the phases into which the crystal would decompose, in its place", "solid AlSb from the Materials Project", "solid InSb from the Materials Project"]}}, "ground_state": {"method": "r²SCAN+rVV10", "program": "our DFT code", "energy_above_hull_meV_per_atom": 8, "magnetic_order": "none"}, "notes_on_the_results": {"notes": ["Aligned by the mean electrostatic potential, HSE06's valence-band top lies 0.16 eV below r²SCAN+rVV10's, and its conduction-band bottom 0.10 eV above r²SCAN+rVV10's, whose gap is 0.99 eV with the supercell's settings. These values leave out spin–orbit coupling, which narrows the ground state's gap by 0.22 eV. Unless it is said below, a deep level stays put while those edges move, so its depth changes by that edge's shift.", "The defect is neutral at every Fermi level, with no level in the gap.", "At a charge of 0, it has 4 Sb at 2.68 Å, where In had 4 Sb at 2.81 Å.", "These energies put the crystal 6 meV per atom above its competing phases of other formulas, which is within the functional's error, so it is taken as level with them, which narrows the chemical potentials' range or fixes them.", "The remaining notes are on the crystal's structure and ground state.", "The crystal lies 8 meV per atom above another structure of this formula, one from Alexandria in space group I-42d."]}, "run_times": {"this_property": ["Our DFT code, r²SCAN single point, 2 runs (4 atoms): 3 s (294 k-points) and 6 s (72 k-points) on 4 vCPUs.", "Our DFT code, r²SCAN single point with band energies, 3 runs (4 atoms): from 4 s (245 k-points, bands at 4 k-points) to 13 s (72 k-points, bands at 66 k-points) on 4 vCPUs (Intel Xeon), summing to 27 s.", "Our DFT code, HSE06 single point with band energies (4 atoms, 108 k-points, bands at 2 k-points): 17 s on 16 vCPUs (AMD EPYC).", "Our DFT code, r²SCAN DFPT Γ-point phonons, permittivity and Born charges with their ground state (4 atoms, 245 k-points, further k-points of its own for the field's response): 78 s on 4 vCPUs (Intel Xeon Platinum 8488C).", "pydefect, finite-size charge corrections, 12 runs: 2 to 3 s each on 4 vCPUs (AMD EPYC), summing to 25 s.", "Its runs, timed or not, include those on the perfect crystal, and any on an element, but not those behind its hull of competing phases."]}}